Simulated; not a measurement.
{"material": "amorphous La₀.₇Hf₀.₃O₁.₄₁N₀.₁₆ on 4H-SiC", "family": "amorphous insulators on GaN and silicon carbide", "design": {"channel": "4H-SiC", "host": "La", "guest": "Hf", "share": 0.3, "nitrogen": 0.1}, "what": "one cell of amorphous La₀.₇Hf₀.₃O₁.₄₁N₀.₁₆", "formula": "Hf11La26N6O52", "method": "Quenched from the melt with the learned potential PET-MAD, which also gave the vibrations, and relaxed with its cell in r²SCAN (our DFT code). The gap with vibrations is from one snapshot, so its difference from the gap at rest is noisy. A gap is at Γ. It passes over one filled level for every 20 anions, and up to as many empty ones that are spread over fewer than ten atoms. The optical permittivity is from r²SCAN in VASP.", "check_against_measurements": {"summary": "Barriers for holes were compared with 18 photoemission values from three groups, mostly of simple oxides on GaN. A change of insulator within one group's values was 0.63 eV off, against 1.03 eV for predicting no change, but among the metal oxides alone it was hardly better than predicting no change. Barriers for electrons failed the same check (1.6 eV off, no better than no change), and oxynitrides, the interface's own dipole and the other properties are unchecked.", "properties": {"barrier for holes": {"bar": "missed, with an error in a change of 0.63 eV, where 0.5 was allowed and predicting no change gives 1.03", "least_change_taken_as_resolved": "0.65 eV"}}, "failed": {"barrier for electrons": "an error in a change of 1.63 eV, against a bar of 0.50 and 1.60 for predicting no change"}}, "known_limit": "Against 12 measured cases on GaN and SiC, ten of this method's conduction edges were within about 0.8 eV, as often high as low. MgO's was about 3 eV too low, and that of an oxide of Al and Ti 1.5 eV too high. So a change in the barrier for electrons between insulators was no better than predicting none.", "caveats": ["By our own rule, a cell is partly crystallised if its cations' strongest Bragg peak is over half a perfect crystal's. Glassy ones have 0.15 to 0.4 of it, and some lie between.", "The hybrid's gaps of these glasses can miss those of real films by about 2 eV either way. Silica's is 9.9 eV against a measured 8.9 (Afanas'ev and Stesmans, 2000), and MgO's barriers on GaN are 2.3 eV for holes and 0.1 for electrons, against a measured 1.2 and 2.8 (Supardan and colleagues, 2019)."], "quench_ps": 13.8, "partly_crystallised": false, "density_g_cm3": 6.861, "optical_permittivity_zz": 4.414, "gap_ev": {"r2scan": 3.306, "hse06": 4.15, "dielectric_dependent_pbe0": 4.703, "dielectric_dependent_pbe0_with_vibrations": 4.474}, "cations": {"Hf": {"anions_around": 5.818, "median_bond_angstrom": 2.093}, "La": {"anions_around": 6.615, "median_bond_angstrom": 2.49}}, "largest_force_left_ev_angstrom": 0.024, "structure_from_learned_potential": {"lattice_angstrom": [[11.593, 0.0, 0.0], [0.0, 11.593, 0.0], [0.0, 0.0, 11.593]], "sites_fractional": [["Hf", 0.5107, 0.596, 0.9314], ["O", 0.696, 0.2878, 0.2574], ["La", 0.1699, 0.9505, 0.8996], ["Hf", 0.1747, 0.5891, 0.5199], ["O", 0.0403, 0.1975, 0.5439], ["Hf", 0.3436, 0.7604, 0.7412], ["La", 0.69, 0.3634, 0.6722], ["O", 0.3074, 0.2335, 0.5093], ["O", 0.3631, 0.5728, 0.8205], ["La", 0.0077, 0.6297, 0.2078], ["O", 0.6874, 0.6362, 0.9397], ["O", 0.5024, 0.3953, 0.5509], ["O", 0.4986, 0.775, 0.6142], ["La", 0.8491, 0.4839, 0.9066], ["O", 0.4977, 0.7525, 0.8424], ["La", 0.3555, 0.1304, 0.6909], ["O", 0.7663, 0.0369, 0.9434], ["Hf", 0.0488, 0.0539, 0.6504], ["O", 0.3424, 0.1487, 0.8966], ["N", 0.2984, 0.3826, 0.9986], ["O", 0.3343, 0.5189, 0.5834], ["La", 0.1801, 0.5476, 0.9189], ["O", 0.186, 0.0697, 0.3425], ["La", 0.6608, 0.6839, 0.1494], ["La", 0.4941, 0.2842, 0.9674], ["La", 0.8409, 0.8416, 0.9578], ["O", 0.2698, 0.3377, 0.7494], ["La", 0.2904, 0.7752, 0.1865], ["N", 0.0003, 0.9058, 0.7487], ["N", 0.0796, 0.5722, 0.663], ["O", 0.5273, 0.4724, 0.0534], ["La", 0.7237, 0.0555, 0.1414], ["O", 0.9817, 0.9478, 0.5065], ["O", 0.79, 0.3347, 0.4924], ["La", 0.0506, 0.0508, 0.1843], ["O", 0.6509, 0.8713, 0.0804], ["N", 0.1909, 0.748, 0.8312], ["N", 0.843, 0.0873, 0.6592], ["La", 0.4759, 0.9081, 0.9728], ["La", 0.9276, 0.1621, 0.9184], ["O", 0.7268, 0.8836, 0.7649], ["O", 0.7434, 0.8809, 0.4967], ["Hf", 0.0338, 0.7238, 0.7493], ["O", 0.5829, 0.6319, 0.3196], ["O", 0.9509, 0.6665, 0.8872], ["Hf", 0.5445, 0.2129, 0.2696], ["O", 0.875, 0.7244, 0.6406], ["O", 0.0028, 0.224, 0.3166], ["La", 0.8499, 0.1471, 0.4546], ["O", 0.2614, 0.7394, 0.5761], ["O", 0.3823, 0.8394, 0.3684], ["O", 0.9383, 0.4854, 0.0838], ["La", 0.4453, 0.6682, 0.4574], ["O", 0.6101, 0.0843, 0.3582], ["O", 0.1181, 0.1554, 0.0234], ["O", 0.8708, 0.4474, 0.7102], ["O", 0.1539, 0.4112, 0.4903], ["La", 0.8927, 0.5511, 0.5317], ["O", 0.4568, 0.7053, 0.0679], ["La", 0.6542, 0.4548, 0.3892], ["O", 0.5355, 0.0575, 0.6336], ["O", 0.0484, 0.6633, 0.4219], ["O", 0.2077, 0.0113, 0.6036], ["O", 0.6915, 0.5599, 0.563], ["La", 0.5518, 0.9426, 0.484], ["La", 0.0704, 0.3599, 0.6778], ["O", 0.2502, 0.328, 0.3013], ["Hf", 0.3461, 0.3903, 0.4503], ["La", 0.8897, 0.8345, 0.3603], ["O", 0.9911, 0.9539, 0.0091], ["Hf", 0.1552, 0.2252, 0.4045], ["O", 0.1071, 0.1493, 0.7843], ["Hf", 0.4153, 0.4321, 0.7132], ["Hf", 0.2073, 0.2585, 0.9188], ["O", 0.4713, 0.367, 0.3204], ["O", 0.2983, 0.9119, 0.0546], ["La", 0.658, 0.6963, 0.7098], ["N", 0.5361, 0.1483, 0.1126], ["O", 0.8668, 0.0085, 0.2862], ["O", 0.1939, 0.6086, 0.1148], ["O", 0.3538, 0.9244, 0.7932], ["O", 0.8547, 0.7534, 0.1657], ["O", 0.5064, 0.2794, 0.759], ["La", 0.678, 0.092, 0.7738], ["O", 0.0986, 0.8402, 0.2579], ["O", 0.7546, 0.285, 0.8598], ["O", 0.8471, 0.5306, 0.3233], ["La", 0.1912, 0.8938, 0.4443], ["La", 0.3408, 0.4627, 0.1748], ["Hf", 0.8496, 0.9029, 0.643], ["O", 0.3025, 0.561, 0.3651], ["O", 0.8822, 0.1822, 0.1045], ["O", 0.0598, 0.3702, 0.8835], ["O", 0.57, 0.5049, 0.7814], ["La", 0.8867, 0.3467, 0.2159]]}, "structure_after_r2scan": {"lattice_angstrom": [[11.163, 0.374, -0.363], [0.374, 11.694, -0.024], [-0.363, -0.024, 12.06]], "sites_fractional": [["Hf", 0.5575, 0.5774, 0.9177], ["O", 0.695, 0.2564, 0.3171], ["La", 0.1892, 0.9654, 0.9088], ["Hf", 0.1658, 0.6105, 0.5237], ["O", 0.0277, 0.2044, 0.5423], ["Hf", 0.3507, 0.8052, 0.7189], ["La", 0.7274, 0.3326, 0.6887], ["O", 0.263, 0.2651, 0.5363], ["O", 0.4049, 0.5011, 0.8688], ["La", 0.0012, 0.5394, 0.2423], ["O", 0.7193, 0.6598, 0.9141], ["O", 0.5034, 0.3961, 0.5579], ["O", 0.4878, 0.7886, 0.6022], ["La", 0.8816, 0.4877, 0.9025], ["O", 0.4881, 0.7235, 0.8155], ["La", 0.3415, 0.1407, 0.7037], ["O", 0.7281, 0.9892, 0.933], ["Hf", 0.0402, 0.0665, 0.6557], ["O", 0.3319, 0.1529, 0.9088], ["N", 0.296, 0.3716, 0.0331], ["O", 0.3002, 0.4925, 0.6071], ["La", 0.2128, 0.5657, 0.9358], ["O", 0.1742, 0.1126, 0.3508], ["La", 0.6698, 0.6408, 0.168], ["La", 0.4773, 0.292, 0.9658], ["La", 0.8698, 0.8052, 1.0], ["O", 0.2871, 0.3339, 0.7735], ["La", 0.2783, 0.7901, 0.1917], ["N", 0.997, 0.9225, 0.7496], ["N", 0.0775, 0.5948, 0.6612], ["O", 0.633, 0.4656, 0.0346], ["La", 0.7122, 0.0291, 0.1372], ["O", 0.9907, 0.964, 0.5113], ["O", 0.7935, 0.3496, 0.5139], ["La", 0.045, 0.0803, 0.1855], ["O", 0.6693, 0.8356, 0.1096], ["N", 0.2186, 0.765, 0.8207], ["N", 0.8227, 0.0953, 0.6573], ["La", 0.5056, 0.8581, 0.9696], ["La", 0.9098, 0.1195, 0.9065], ["O", 0.685, 0.8962, 0.6778], ["O", 0.7674, 0.8898, 0.4635], ["Hf", 0.044, 0.7396, 0.7566], ["O", 0.5173, 0.5873, 0.2819], ["O", 0.9941, 0.6709, 0.8971], ["Hf", 0.5381, 0.1997, 0.2743], ["O", 0.8708, 0.737, 0.6551], ["O", 0.9649, 0.2569, 0.3025], ["La", 0.8453, 0.1555, 0.4386], ["O", 0.2544, 0.7524, 0.5612], ["O", 0.3846, 0.8431, 0.3647], ["O", 0.9249, 0.4503, 0.091], ["La", 0.4488, 0.6721, 0.4524], ["O", 0.5797, 0.0421, 0.3154], ["O", 0.0998, 0.1605, 0.0113], ["O", 0.8687, 0.467, 0.7074], ["O", 0.0765, 0.4404, 0.4787], ["La", 0.8856, 0.5583, 0.5381], ["O", 0.4858, 0.6757, 0.0406], ["La", 0.6431, 0.4403, 0.4041], ["O", 0.5023, 0.0724, 0.5996], ["O", 0.022, 0.6658, 0.4191], ["O", 0.2119, 0.0006, 0.6372], ["O", 0.6648, 0.6089, 0.5205], ["La", 0.5636, 0.9381, 0.481], ["La", 0.1013, 0.3799, 0.6741], ["O", 0.2205, 0.3605, 0.3184], ["Hf", 0.3401, 0.3903, 0.4657], ["La", 0.9217, 0.8382, 0.3411], ["O", 0.0129, 0.9391, 0.0216], ["Hf", 0.1114, 0.2673, 0.4055], ["O", 0.0981, 0.1712, 0.7805], ["Hf", 0.4326, 0.4213, 0.7186], ["Hf", 0.1928, 0.2707, 0.9313], ["O", 0.4572, 0.3422, 0.3415], ["O", 0.3243, 0.9019, 0.0531], ["La", 0.6645, 0.6962, 0.6986], ["N", 0.5758, 0.2017, 0.119], ["O", 0.8734, 0.0193, 0.2734], ["O", 0.2009, 0.6131, 0.1325], ["O", 0.3936, 0.9455, 0.8027], ["O", 0.8922, 0.7096, 0.1792], ["O", 0.5237, 0.267, 0.7637], ["La", 0.644, 0.0655, 0.7553], ["O", 0.1187, 0.8824, 0.2781], ["O", 0.8082, 0.2946, 0.8714], ["O", 0.7951, 0.5063, 0.2882], ["La", 0.2095, 0.9419, 0.4488], ["La", 0.3403, 0.4671, 0.2037], ["Hf", 0.8504, 0.9101, 0.6205], ["O", 0.2931, 0.5556, 0.3994], ["O", 0.8578, 0.1543, 0.0856], ["O", 0.0853, 0.4154, 0.8773], ["O", 0.5964, 0.4998, 0.7607], ["La", 0.7856, 0.3286, 0.1483]]}, "run_times": ["r²SCAN and HSE06 on the channel's crystal in our DFT code (8 atoms): 8 s on 16 vCPUs (Intel Xeon).", "melt, quench and vibrations of the glass with PET-MAD, 6 runs (95 atoms): 1,809 to 1,897 s each on 4 vCPUs (AMD EPYC).", "r²SCAN relaxation of the glass in our DFT code, 6 runs (95 atoms): 233 to 1,600 s each on 16 vCPUs (AMD EPYC, Intel Xeon).", "levels of the glass in our DFT code, once with HSE06 and twice with dielectric-dependent PBE0, 6 runs (95 atoms): 340 to 609 s each on 16 vCPUs (AMD EPYC, Intel Xeon).", "melt and quench of the insulator on the channel with PET-MAD, 10 runs (267 atoms): 984 to 2,404 s each on 16 vCPUs (AMD EPYC).", "r²SCAN relaxation of the stack in our DFT code, 10 runs (363 atoms): 242 to 751 s each on 16 vCPUs (AMD EPYC, Intel Xeon)."]}